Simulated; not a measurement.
{"formula": "CaLa2Ni4In2", "space_group": "C2/m", "property": "orbital make-up of the electronic states", "method": {"name": "r²SCAN, with Löwdin's projections of the states", "program": "our DFT code", "known_error": "In our tests on 61 crystals, our DFT code and VASP agreed within 0.05 eV on a centre and 1 point on a share nine times in ten, but another choice of orbitals often changes a share by 10 to 60% of itself, and typically moves a centre by 0.1 eV, or by 0.3 for an early metal's d and 0.7 for a metal's p."}, "notes": ["Our DFT code projects the states on free atoms' orbitals, made orthogonal by Löwdin's method, and our own script averages over energy, so counts and shares are approximate.", "A shell's centre is the mean energy of the middle 80% of its filled states, over all its element's atoms, and its marks are the means around their 10% and 90% points. Its count includes its share of the bonds, so a formally empty shell has one too.", "Energies are from the Fermi level, and states are counted down to −12 eV, or −17 for La 5d, In 5s and In 5p. A shell may have gaps between its marks, so its centre is a mean and needn't be a level. Weight in a distant band can pull a mark far out, and the centre too.", "Densities of states are of both spins, and are converged to about 5%, except beside narrow peaks and in dips. Those at the Fermi level are averaged over about 0.1 eV, so beside a steep edge they take in its tail.", "The rest of the states lies in shells that aren't named, such as most elements' outer s, or in no orbital, as between the atoms. Most metals' empty p shells aren't projected on, so their neighbours' counts and shares take in part of that weight.", "The empty d shell of Ca is projected on for the shares, and not for the counts.", "The d shells of Ca and La are wide enough to take in part of the neighbours' states, so their weight in the filled states and at the Fermi level can be too high.", "The f shell of La is empty in the free atom, so its count is mixed in from other states, and its weight in the filled states and at the Fermi level depends much on the projection.", "These states are calculated without spin–orbit coupling, which would split In 5p."], "values": {"filled_shells": {"La 5d": {"electrons_per_atom": 2.4, "centre_eV": -2.02, "lower_mark_eV": -4.9, "upper_mark_eV": -0.3}, "La 4f": {"electrons_per_atom": 0.2, "centre_eV": -1.45, "lower_mark_eV": -2.9, "upper_mark_eV": -0.3}, "Ni 3d": {"electrons_per_atom": 8.9, "centre_eV": -1.64, "lower_mark_eV": -2.5, "upper_mark_eV": -0.8}, "In 5s": {"electrons_per_atom": 1.3, "centre_eV": -6.12, "lower_mark_eV": -7.4, "upper_mark_eV": -2.7}, "In 5p": {"electrons_per_atom": 2.5, "centre_eV": -2.41, "lower_mark_eV": -4.4, "upper_mark_eV": -0.4}}, "states_at_the_fermi_level_per_eV_per_atom": 0.69, "mean_states_per_eV_per_atom_in_ranges_from_the_fermi_level": {"−1.5 to 0 eV": 1.34, "−0.3 to 0 eV": 0.67, "0 to 0.3 eV": 0.56, "0 to 1.5 eV": 0.7}, "shares_at_the_fermi_level_percent": {"Ni 3d": 36, "La 5d": 27, "In 5p": 18, "Ca 3d": 4, "La 4f": 2, "In 5s": 1, "the rest": 11}, "states_at_the_fermi_level_per_eV_per_atom_of_its_element": {"Ca 3d": 0.26, "La 5d": 0.84, "La 4f": 0.068, "Ni 3d": 0.56, "In 5s": 0.036, "In 5p": 0.57}}, "structure": {"cell": {"a": 10.415, "b": 4.355, "c": 8.462, "beta": 96.27}, "sites": [["Ca", "2a", 0, 0, 0], ["La", "4i", 0.375, 0, 0.623], ["Ni", "4i", 0.0801, 0, 0.6232], ["Ni", "4i", 0.2569, 0, 0.915], ["In", "4i", 0.325, 0, 0.2141]], "relaxed_in": "r²SCAN", "starting_structure": "a calculated one from the Open Quantum Materials Database"}, "ground_state": {"method": "r²SCAN", "program": "our DFT code", "energy_above_hull_meV_per_atom": 93, "magnetic_order": "none"}, "notes_on_the_results": {"notes": ["Within 1.5 eV of the Fermi level the density of states, per eV and atom and averaged over about 0.1 eV, is highest (3.33) at the lower end of that range. Within 1.5 eV of the Fermi level it is lowest (0.51) at +0.20 eV."]}, "run_times": {"this_property": ["Our DFT code, r²SCAN single point with density of states, 2 runs (9 atoms, 405 k-points, 2,048-point k-mesh for the density of states): 54 to 56 s each on 16 vCPUs.", "Of these, the runs added for the analysis of the shells (methods run: r²SCAN) used 15 vCPU-minutes.", "Of these, the runs added for the analysis of the Fermi level (methods run: r²SCAN) used 14 vCPU-minutes.", "A calculation may also rest on runs that weren't added for it."]}}